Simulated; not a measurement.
{"material": "TaNi₃ on GaN(0001)", "family": "contacts to nitride semiconductors", "design": {"semiconductor": "GaN", "face": "(0001)", "contact": "TaNi3"}, "name": "TaNi₃ on GaN(0001)", "semiconductor": "GaN", "semiconductor_face": "(0001)", "contact": "TaNi3", "contact_structure": "relaxed from COD 1522612", "contact_space_group": "I4/mmm", "spin": "none, so any magnetic order is left out", "terminating_element": null, "segregated_element": null, "method": "Periodic cells of alternating semiconductor and contact, each with two interfaces and its own orientation of the contact, which takes the strain. The learned potential PET-MAD chose each cell's endings and arrangement. Our DFT code then relaxed all but the semiconductor's middle in r²SCAN (PAW, 480 eV). A barrier joins r²SCAN's Fermi level to the bulk's HSE06 band edges through the electrostatic potential in that middle, with spin–orbit coupling in the valence edge. It is the named face's, and the interface energy is the mean of that face's and the opposite one's. The interface energy is against the bulk semiconductor and the strained contact, whose strain energy is the learned potential's, at the chemical potentials given, which are in the middle of any range that is left free, and against the pure element for any added atoms. That with no reservoir has each cell at the potentials that favour it least, of those that the two crystals allow. A relaxation has settled once its forces are under 0.12 eV/Å and the next step promises under 0.03 eV, or once they are under 0.35 eV/Å and two steps have gained under 0.03 eV.", "check_against_measurements": {"summary": "This method failed its comparison with measurements on such contacts. Against published electron barriers of 13 contacts on GaN and AlN, it was 1.16 eV off (root mean square), though studies of n-type and p-type layers differ by more than that among themselves. Within one study, the difference between two contacts was 1.00 eV off, which is worse than the 0.42 eV of predicting none. AlGaN₂, BN, most compounds and interface energies are unchecked. That comparison came before the search was made to favour stoichiometric faces, and a rerun of most of its cases was still worse than predicting none. The calculated gaps of GaN and AlN are 3.15 and 5.61 eV, against a measured 3.43 (Liu et al., MRS Proceedings) and 6.02 (Physical Review B 82, 075208, 2010). So these values are this method's, and aren't known to be a real contact's.", "properties": {}}, "notes": ["on this polar face the barrier is rough, as the potential's slope in the semiconductor's middle is followed in a straight line to the face", "every interface is clean and at 0 K; the search lets the outer 3 to 4 Å of each crystal mix, which for a reactive metal can take up most or all of the contact, as that may be only 11 Å thick", "the search is short and can miss the lowest arrangement, and the barriers have no image lowering or band bending", "the k-mesh is shifted to leave out the zone's centre, so states at a band's very edge aren't sampled; a negative barrier means that the Fermi level lies in the band, and its size is rough", "VASP supplied the band edges' small steps from the k-mesh to the true extrema, and the spin–orbit shift", "in choosing the cells, any more or less N than a stoichiometric face has was priced at whichever end of the semiconductor's range of chemical potentials favours it least", "the search could add or remove outer atoms, so the element that meets the contact needn't be the one that usually ends this face"], "electron_barrier_eV": 0.77, "hole_barrier_eV": 2.38, "hse06_band_gap_eV": 3.15, "interface_energy_J_per_m2": 2.49, "interface_energy_with_no_reservoir_J_per_m2": 2.57, "values_are": "means over the cells", "cells_without_a_result": 0, "barrier_standard_error_eV": 0.43, "barrier_standard_error_is": "from these cells' scatter", "chemical_potentials_against_the_elements_eV": {"Ga": -0.65, "N": -0.65, "Ta": -0.68, "Ni": -0.23}, "cells": [{"contact_face": "(103)", "contact_strains_percent": [6.6, -6.5], "area_angstrom2": 70.4, "formula": "Ga72N72Ni59Ta19", "electron_barrier_eV": 1.2, "hole_barrier_eV": 1.95, "interface_energy_J_per_m2": 2.23, "rough_electron_barrier_at_the_opposite_face_eV": 1.16, "k_mesh": [4, 2, 1], "largest_force_eV_per_angstrom": 0.078, "relaxation_settled": true, "thickest_mixed_layer_angstrom": 0.0, "contact_atoms": 78, "contact_atoms_over_3.6_angstrom_from_the_semiconductors": 51, "structure_from_the_learned_potential": {"lattice_angstrom": [[-6.377, 0.0, 0.0], [3.188, -11.045, 0.0], [1.342, 5.243, 37.011]], "species": ["Ta", "Ta", "Ta", "Ni", "Ni", "Ni", "Ni", "Ni", "Ni", "Ni", "Ni", "Ni", "Ta", "Ta", "Ta", "Ni", "Ni", "Ta", "Ni", "Ni", "N", "N", "N", "N", "N", "N", "N", "N", "Ga", "Ga", "Ga", "Ga", "Ga", "Ga", "Ga", "Ga", "N", "N", "N", "N", "N", "N", "N", "N", "Ga", "Ga", "Ga", "Ga", "Ga", "Ga", "Ga", "Ga", "N", "N", "N", "N", "N", "N", "N", "N", "Ga", "Ga", "Ga", "Ga", "Ga", "Ga", "Ga", "Ga", "N", "N", "N", "N", "N", "N", "N", "N", "Ga", "Ga", "Ga", "Ga", "Ga", "Ga", "Ga", "Ga", "N", "N", "N", "N", "N", "N", "N", "N", "Ga", "Ga", "Ga", "Ga", "Ga", "Ga", "Ga", "Ga", "N", "N", "N", "N", "N", "N", "N", "N", "Ga", "Ga", "Ga", "Ga", "Ga", "Ga", "Ga", "Ga", "N", "N", "N", "N", "N", "N", "N", "N", "Ga", "Ga", "Ga", "Ga", "Ga", "Ga", "Ga", "Ga", "N", "N", "N", "N", "N", "N", "N", "N", "Ga", "Ga", "Ga", "Ga", "Ga", "Ga", "Ga", "Ga", "N", "N", "N", "N", "N", "N", "N", "N", "Ga", "Ga", "Ga", "Ga", "Ga", "Ga", "Ga", "Ga", "Ni", "Ni", "Ni", "Ni", "Ni", "Ni", "Ni", "Ni", "Ni", "Ni", "Ta", "Ta", "Ta", "Ni", "Ni", "Ni", "Ni", "Ni", "Ni", "Ni", "Ni", "Ni", "Ta", "Ta", "Ta", "Ni", "Ni", "Ni", "Ni", "Ni", "Ni", "Ni", "Ni", "Ni", "Ta", "Ta", "Ta", "Ni", "Ni", "Ni", "Ni", "Ni", "Ni", "Ni", "Ni", "Ni", "Ta", "Ta", "Ta", "Ni", "Ni", "Ni", "Ni", "Ni", "Ni", "Ni", "Ni", "Ni"], "cartesian_positions_angstrom": [[-0.971, -2.264, -15.172], [-2.966, -9.623, -15.02], [-2.057, -6.052, -14.921], [1.056, -9.163, -14.776], [-4.35, -5.021, -14.539], [-3.27, -1.586, -14.492], [-0.229, -4.399, -14.135], [-5.506, -0.935, -14.095], [-0.836, -8.172, -13.979], [-4.093, -7.309, -14.04], [-1.445, -0.176, -13.795], [-2.502, -3.759, -13.646], [-4.791, -3.002, -12.916], [-0.423, -10.601, -12.862], [0.404, -6.201, -12.744], [-0.826, -2.295, -12.658], [-3.398, -5.72, -12.437], [-2.491, -8.179, -12.351], [1.212, -8.634, -12.412], [-2.971, -10.511, -12.372], [-4.74, -2.78, -10.864], [-0.075, -11.019, -10.84], [-1.525, -2.734, -10.831], [0.053, -5.604, -10.788], [-3.151, -5.528, -10.596], [-3.2, -10.999, -10.566], [1.585, -8.307, -10.559], [-1.686, -8.252, -10.525], [-1.624, -0.916, -10.169], [-3.1, -3.653, -10.172], [0.015, -3.699, -10.17], [-4.813, -0.941, -10.105], [-0.042, -9.208, -10.022], [1.648, -6.464, -9.972], [-1.56, -6.388, -9.98], [-3.274, -9.249, -9.823], [0.02, -3.689, -8.196], [-3.168, -3.67, -8.182], [-1.614, -0.915, -8.171], [-4.78, -0.938, -8.15], [-0.019, -9.216, -8.081], [-1.567, -6.426, -8.058], [1.602, -6.439, -8.049], [-3.203, -9.201, -7.945], [-1.581, -2.755, -7.519], [-4.763, -2.774, -7.506], [-3.174, -5.491, -7.458], [-0.01, -0.044, -7.454], [-3.193, -0.021, -7.466], [0.018, -5.492, -7.438], [-1.588, -8.272, -7.408], [1.56, -8.277, -7.395], [-1.591, -8.278, -5.478], [-3.183, -5.513, -5.513], [-4.777, -2.766, -5.547], [1.582, -8.281, -5.47], [0.005, -5.508, -5.502], [-1.586, -2.763, -5.553], [-0.002, -11.052, -5.518], [-0.001, -0.018, -5.51], [-3.19, -9.213, -4.864], [1.599, -6.432, -4.858], [0.005, -3.669, -4.87], [-0.005, -9.213, -4.851], [-1.59, -6.433, -4.859], [-3.18, -3.674, -4.875], [-4.781, -0.931, -4.869], [-1.596, -0.93, -4.869], [-3.188, -9.204, -2.917], [1.594, -6.443, -2.917], [0.0, -3.682, -2.917], [0.0, -9.204, -2.917], [-1.594, -6.443, -2.917], [-3.188, -3.682, -2.917], [-4.783, -0.92, -2.917], [-1.594, -0.92, -2.917], [-1.594, -8.284, -2.277], [-3.188, -5.522, -2.277], [-4.783, -2.761, -2.277], [1.594, -8.284, -2.277], [0.0, -5.522, -2.277], [-1.594, -2.761, -2.277], [0.0, -11.045, -2.277], [0.0, 0.0, -2.277], [-1.594, -8.284, -0.32], [-3.188, -5.522, -0.32], [-4.783, -2.761, -0.32], [1.594, -8.284, -0.32], [0.0, -5.522, -0.32], [-1.594, -2.761, -0.32], [0.0, -11.045, -0.32], [0.0, 0.0, -0.32], [-3.188, -9.204, 0.32], [1.594, -6.443, 0.32], [0.0, -3.682, 0.32], [0.0, -9.204, 0.32], [-1.594, -6.443, 0.32], [-3.188, -3.682, 0.32], [-4.783, -0.92, 0.32], [-1.594, -0.92, 0.32], [-3.188, -9.204, 2.277], [1.594, -6.443, 2.277], [0.0, -3.682, 2.277], [0.0, -9.204, 2.277], [-1.594, -6.443, 2.277], [-3.188, -3.682, 2.277], [-4.783, -0.92, 2.277], [-1.594, -0.92, 2.277], [-1.594, -8.284, 2.917], [-3.188, -5.522, 2.917], [-4.783, -2.761, 2.917], [1.594, -8.284, 2.917], [0.0, -5.522, 2.917], [-1.594, -2.761, 2.917], [0.0, -11.045, 2.917], [0.0, 0.0, 2.917], [-1.587, -8.294, 4.877], [-3.191, -5.519, 4.868], [-4.788, -2.754, 4.879], [1.598, -8.287, 4.874], [0.003, -5.516, 4.874], [-1.602, -2.758, 4.877], [-0.008, -11.049, 4.878], [-0.002, -0.011, 4.887], [-3.186, -9.212, 5.5], [1.597, -6.445, 5.495], [-0.006, -3.671, 5.503], [0.013, -9.214, 5.508], [-1.596, -6.443, 5.476], [-3.197, -3.677, 5.497], [-4.78, -0.921, 5.53], [-1.608, -0.919, 5.513], [-1.598, -6.445, 7.422], [1.603, -6.44, 7.456], [-3.177, -9.222, 7.462], [-3.207, -3.674, 7.457], [0.037, -9.22, 7.478], [-1.632, -0.917, 7.482], [-0.021, -3.661, 7.47], [-4.779, -0.928, 7.52], [-1.567, -8.286, 8.031], [-0.012, -5.522, 8.032], [-3.173, -5.51, 8.065], [1.626, -8.275, 8.09], [-4.794, -2.782, 8.119], [-0.029, -0.025, 8.085], [-0.009, -11.036, 8.176], [-1.629, -2.75, 8.097], [-1.532, -8.307, 9.946], [-0.036, -5.516, 9.968], [-3.145, -5.481, 10.015], [-0.063, -0.07, 10.037], [1.672, -8.258, 10.084], [-1.674, -2.739, 10.064], [-4.816, -2.807, 10.143], [-0.01, -11.031, 10.234], [-3.05, -9.278, 10.59], [1.6, -6.296, 10.63], [-0.14, -3.731, 10.673], [-1.588, -6.504, 10.691], [-4.885, -0.971, 10.753], [0.042, -9.089, 10.792], [-3.167, -3.71, 10.818], [-1.612, -0.943, 10.905], [-4.019, -7.861, 12.19], [-4.995, -3.316, 12.388], [-0.605, -10.824, 12.437], [0.096, -7.061, 12.533], [-1.009, -2.604, 12.82], [-3.201, -10.111, 12.854], [-2.202, -6.342, 12.974], [-4.419, -5.641, 13.304], [-3.234, -1.975, 13.302], [0.943, -9.27, 13.428], [-1.454, -8.629, 13.691], [-0.325, -4.875, 13.743], [-5.591, -1.221, 13.786], [-1.525, -0.487, 14.24], [-2.589, -4.174, 14.25], [-3.655, -7.853, 14.465], [-4.839, -3.477, 14.76], [-0.593, -10.81, 14.82], [0.434, -7.153, 14.881], [-0.736, -2.748, 15.331], [-2.888, -10.131, 15.35], [-1.808, -6.423, 15.377], [-3.024, -2.023, 15.775], [-4.102, -5.703, 15.814], [1.2, -9.398, 15.884], [-5.314, -1.306, 16.326], [-0.013, -4.971, 16.302], [-1.105, -8.661, 16.29], [-1.218, -0.599, 16.816], [-2.28, -4.252, 16.804], [-3.353, -7.946, 16.878], [-0.318, -10.918, 17.342], [-4.574, -3.543, 17.287], [0.744, -7.235, 17.365], [-0.47, -2.816, 17.881], [-1.533, -6.492, 17.858], [-2.603, -10.203, 17.864], [-2.766, -2.082, 18.293], [-3.823, -5.776, 18.332], [1.492, -9.476, 18.399], [-5.028, -1.373, 18.895], [0.289, -5.073, 18.856], [-0.795, -8.743, 18.846], [-0.921, -0.682, 19.439], [-1.962, -4.344, 19.374], [-3.063, -8.03, 19.344], [-4.283, -3.627, 19.797], [1.029, -7.325, 19.893], [-3.221, 0.08, 19.886], [-0.135, -2.887, 20.484], [-1.248, -6.547, 20.386], [-2.334, -10.28, 20.404], [-2.436, -2.235, 20.698], [-3.511, -5.847, 20.797], [1.773, -9.58, 20.921], [-4.698, -1.395, 21.447], [0.572, -5.22, 21.401], [-0.508, -8.78, 21.379]]}, "structure_relaxed_in_r2scan": {"lattice_angstrom": [[-6.377, 0.0, 0.0], [3.188, -11.045, 0.0], [1.293, 5.255, 37.048]], "species": ["Ta", "Ta", "Ta", "Ni", "Ni", "Ni", "Ni", "Ni", "Ni", "Ni", "Ni", "Ni", "Ta", "Ta", "Ta", "Ni", "Ni", "Ta", "Ni", "Ni", "N", "N", "N", "N", "N", "N", "N", "N", "Ga", "Ga", "Ga", "Ga", "Ga", "Ga", "Ga", "Ga", "N", "N", "N", "N", "N", "N", "N", "N", "Ga", "Ga", "Ga", "Ga", "Ga", "Ga", "Ga", "Ga", "N", "N", "N", "N", "N", "N", "N", "N", "Ga", "Ga", "Ga", "Ga", "Ga", "Ga", "Ga", "Ga", "N", "N", "N", "N", "N", "N", "N", "N", "Ga", "Ga", "Ga", "Ga", "Ga", "Ga", "Ga", "Ga", "N", "N", "N", "N", "N", "N", "N", "N", "Ga", "Ga", "Ga", "Ga", "Ga", "Ga", "Ga", "Ga", "N", "N", "N", "N", "N", "N", "N", "N", "Ga", "Ga", "Ga", "Ga", "Ga", "Ga", "Ga", "Ga", "N", "N", "N", "N", "N", "N", "N", "N", "Ga", "Ga", "Ga", "Ga", "Ga", "Ga", "Ga", "Ga", "N", "N", "N", "N", "N", "N", "N", "N", "Ga", "Ga", "Ga", "Ga", "Ga", "Ga", "Ga", "Ga", "N", "N", "N", "N", "N", "N", "N", "N", "Ga", "Ga", "Ga", "Ga", "Ga", "Ga", "Ga", "Ga", "Ni", "Ni", "Ni", "Ni", "Ni", "Ni", "Ni", "Ni", "Ni", "Ni", "Ta", "Ta", "Ta", "Ni", "Ni", "Ni", "Ni", "Ni", "Ni", "Ni", "Ni", "Ni", "Ta", "Ta", "Ta", "Ni", "Ni", "Ni", "Ni", "Ni", "Ni", "Ni", "Ni", "Ni", "Ta", "Ta", "Ta", "Ni", "Ni", "Ni", "Ni", "Ni", "Ni", "Ni", "Ni", "Ni", "Ta", "Ta", "Ta", "Ni", "Ni", "Ni", "Ni", "Ni", "Ni", "Ni", "Ni", "Ni"], "cartesian_positions_angstrom": [[-0.938, -2.268, -15.164], [-2.92, -9.638, -15.042], [-2.025, -6.077, -14.928], [1.096, -9.146, -14.806], [-4.33, -5.032, -14.558], [-3.249, -1.619, -14.471], [-0.191, -4.429, -14.173], [-5.481, -0.943, -14.068], [-0.798, -8.166, -13.976], [-4.075, -7.317, -14.078], [-1.433, -0.159, -13.825], [-2.468, -3.826, -13.673], [-4.792, -3.019, -12.93], [-0.422, -10.616, -12.866], [0.422, -6.211, -12.761], [-0.855, -2.325, -12.669], [-3.381, -5.732, -12.441], [-2.484, -8.17, -12.394], [1.256, -8.629, -12.414], [-2.978, -10.506, -12.379], [-4.739, -2.782, -10.869], [-0.072, -11.011, -10.838], [-1.529, -2.722, -10.795], [0.042, -5.61, -10.792], [-3.175, -5.528, -10.585], [-3.187, -10.991, -10.556], [1.548, -8.305, -10.528], [-1.706, -8.244, -10.534], [-1.62, -0.902, -10.176], [-3.106, -3.652, -10.173], [0.011, -3.706, -10.186], [-4.81, -0.944, -10.118], [-0.072, -9.199, -10.025], [1.626, -6.458, -9.971], [-1.574, -6.386, -9.99], [-3.285, -9.235, -9.851], [0.019, -3.69, -8.187], [-3.172, -3.67, -8.168], [-1.614, -0.91, -8.159], [-4.78, -0.94, -8.142], [-0.034, -9.218, -8.068], [-1.571, -6.427, -8.052], [1.594, -6.44, -8.035], [-3.21, -9.197, -7.954], [-1.581, -2.753, -7.53], [-4.767, -2.775, -7.51], [-3.179, -5.493, -7.466], [-0.01, -0.036, -7.471], [-3.197, -0.023, -7.469], [0.012, -5.492, -7.441], [-1.6, -8.272, -7.415], [1.553, -8.282, -7.408], [-1.596, -8.276, -5.474], [-3.185, -5.512, -5.508], [-4.779, -2.765, -5.538], [1.578, -8.28, -5.47], [0.002, -5.508, -5.494], [-1.587, -2.761, -5.548], [-0.004, -11.051, -5.511], [-0.001, -0.014, -5.51], [-3.195, -9.211, -4.873], [1.596, -6.432, -4.866], [0.002, -3.668, -4.876], [-0.009, -9.211, -4.859], [-1.594, -6.431, -4.865], [-3.182, -3.673, -4.882], [-4.784, -0.93, -4.876], [-1.596, -0.928, -4.878], [-3.188, -9.204, -2.917], [1.594, -6.443, -2.917], [0.0, -3.682, -2.917], [0.0, -9.204, -2.917], [-1.594, -6.443, -2.917], [-3.188, -3.682, -2.917], [-4.783, -0.92, -2.917], [-1.594, -0.92, -2.917], [-1.594, -8.284, -2.277], [-3.188, -5.522, -2.277], [-4.783, -2.761, -2.277], [1.594, -8.284, -2.277], [0.0, -5.522, -2.277], [-1.594, -2.761, -2.277], [0.0, -11.045, -2.277], [0.0, 0.0, -2.277], [-1.594, -8.284, -0.32], [-3.188, -5.522, -0.32], [-4.783, -2.761, -0.32], [1.594, -8.284, -0.32], [0.0, -5.522, -0.32], [-1.594, -2.761, -0.32], [0.0, -11.045, -0.32], [0.0, 0.0, -0.32], [-3.188, -9.204, 0.32], [1.594, -6.443, 0.32], [0.0, -3.682, 0.32], [0.0, -9.204, 0.32], [-1.594, -6.443, 0.32], [-3.188, -3.682, 0.32], [-4.783, -0.92, 0.32], [-1.594, -0.92, 0.32], [-3.188, -9.204, 2.277], [1.594, -6.443, 2.277], [0.0, -3.682, 2.277], [0.0, -9.204, 2.277], [-1.594, -6.443, 2.277], [-3.188, -3.682, 2.277], [-4.783, -0.92, 2.277], [-1.594, -0.92, 2.277], [-1.594, -8.284, 2.917], [-3.188, -5.522, 2.917], [-4.783, -2.761, 2.917], [1.594, -8.284, 2.917], [0.0, -5.522, 2.917], [-1.594, -2.761, 2.917], [0.0, -11.045, 2.917], [0.0, 0.0, 2.917], [-1.586, -8.291, 4.872], [-3.193, -5.518, 4.859], [-4.789, -2.749, 4.867], [1.598, -8.283, 4.867], [0.003, -5.515, 4.865], [-1.603, -2.753, 4.866], [-0.007, -11.041, 4.869], [-0.003, -0.004, 4.879], [-3.188, -9.206, 5.513], [1.596, -6.444, 5.505], [-0.007, -3.668, 5.499], [0.016, -9.21, 5.522], [-1.597, -6.441, 5.483], [-3.198, -3.676, 5.496], [-4.78, -0.914, 5.532], [-1.61, -0.914, 5.516], [-1.601, -6.443, 7.416], [1.599, -6.441, 7.455], [-3.181, -9.214, 7.464], [-3.211, -3.676, 7.439], [0.042, -9.214, 7.482], [-1.633, -0.912, 7.468], [-0.022, -3.659, 7.446], [-4.777, -0.916, 7.501], [-1.565, -8.283, 8.052], [-0.016, -5.515, 8.046], [-3.176, -5.51, 8.079], [1.625, -8.268, 8.134], [-4.797, -2.772, 8.107], [-0.03, -0.022, 8.1], [-0.006, -11.033, 8.198], [-1.63, -2.749, 8.089], [-1.528, -8.296, 9.957], [-0.05, -5.491, 9.962], [-3.152, -5.474, 10.017], [-0.061, -0.072, 10.033], [1.678, -8.245, 10.116], [-1.684, -2.734, 10.029], [-4.835, -2.792, 10.078], [-0.005, -11.027, 10.217], [-3.031, -9.293, 10.633], [1.578, -6.244, 10.689], [-0.149, -3.697, 10.699], [-1.585, -6.488, 10.722], [-4.886, -0.984, 10.775], [0.042, -9.089, 10.834], [-3.199, -3.677, 10.765], [-1.614, -0.955, 10.913], [-4.027, -7.855, 12.165], [-4.992, -3.357, 12.405], [-0.635, -10.822, 12.451], [0.112, -7.067, 12.558], [-1.006, -2.603, 12.83], [-3.202, -10.068, 12.895], [-2.201, -6.359, 12.993], [-4.41, -5.652, 13.316], [-3.221, -1.994, 13.306], [0.936, -9.278, 13.445], [-1.442, -8.633, 13.72], [-0.318, -4.883, 13.755], [-5.578, -1.237, 13.76], [-1.521, -0.489, 14.244], [-2.592, -4.181, 14.27], [-3.677, -7.858, 14.444], [-4.826, -3.482, 14.781], [-0.585, -10.836, 14.837], [0.436, -7.156, 14.928], [-0.726, -2.747, 15.345], [-2.886, -10.14, 15.364], [-1.81, -6.434, 15.391], [-3.015, -2.033, 15.787], [-4.103, -5.713, 15.832], [1.195, -9.406, 15.9], [-5.303, -1.307, 16.333], [-0.005, -4.969, 16.329], [-1.098, -8.674, 16.321], [-1.208, -0.612, 16.81], [-2.27, -4.261, 16.827], [-3.344, -7.962, 16.864], [-0.304, -10.926, 17.361], [-4.559, -3.546, 17.301], [0.754, -7.246, 17.393], [-0.457, -2.814, 17.892], [-1.528, -6.5, 17.876], [-2.596, -10.22, 17.875], [-2.759, -2.086, 18.302], [-3.82, -5.774, 18.34], [1.502, -9.483, 18.422], [-5.009, -1.379, 18.904], [0.293, -5.087, 18.875], [-0.79, -8.751, 18.857], [-0.914, -0.696, 19.443], [-1.949, -4.341, 19.386], [-3.053, -8.032, 19.358], [-4.285, -3.63, 19.818], [1.039, -7.333, 19.924], [-3.213, 0.078, 19.905], [-0.144, -2.898, 20.496], [-1.247, -6.557, 20.41], [-2.337, -10.272, 20.4], [-2.453, -2.238, 20.704], [-3.504, -5.842, 20.798], [1.769, -9.58, 20.951], [-4.713, -1.394, 21.447], [0.585, -5.234, 21.436], [-0.525, -8.78, 21.4]]}}, {"contact_face": "(103)", "contact_strains_percent": [2.3, -2.6], "area_angstrom2": 70.4, "formula": "Ga72N72Ni50Ta18", "electron_barrier_eV": 0.35, "hole_barrier_eV": 2.8, "interface_energy_J_per_m2": 2.75, "rough_electron_barrier_at_the_opposite_face_eV": 1.26, "k_mesh": [4, 4, 1], "largest_force_eV_per_angstrom": 0.084, "relaxation_settled": true, "thickest_mixed_layer_angstrom": 0.0, "contact_atoms": 68, "contact_atoms_over_3.6_angstrom_from_the_semiconductors": 44, "structure_from_the_learned_potential": {"lattice_angstrom": [[-1.594, 8.284, 0.0], [-7.971, -2.761, 0.0], [0.304, -1.338, 35.981]], "species": ["Ni", "Ni", "Ni", "Ta", "Ta", "Ta", "Ni", "Ni", "Ni", "Ni", "Ni", "Ni", "Ni", "Ni", "Ni", "Ta", "Ta", "Ta", "Ni", "Ni", "Ni", "N", "N", "N", "N", "N", "N", "N", "N", "Ga", "Ga", "Ga", "Ga", "Ga", "Ga", "Ga", "Ga", "N", "N", "N", "N", "N", "N", "N", "N", "Ga", "Ga", "Ga", "Ga", "Ga", "Ga", "Ga", "Ga", "N", "N", "N", "N", "N", "N", "N", "N", "Ga", "Ga", "Ga", "Ga", "Ga", "Ga", "Ga", "Ga", "N", "N", "N", "N", "N", "N", "N", "N", "Ga", "Ga", "Ga", "Ga", "Ga", "Ga", "Ga", "Ga", "N", "N", "N", "N", "N", "N", "N", "N", "Ga", "Ga", "Ga", "Ga", "Ga", "Ga", "Ga", "Ga", "N", "N", "N", "N", "N", "N", "N", "N", "Ga", "Ga", "Ga", "Ga", "Ga", "Ga", "Ga", "Ga", "N", "N", "N", "N", "N", "N", "N", "N", "Ga", "Ga", "Ga", "Ga", "Ga", "Ga", "Ga", "Ga", "Ga", "Ga", "N", "N", "N", "Ga", "N", "N", "Ga", "N", "N", "Ga", "N", "Ga", "Ga", "Ga", "N", "Ga", "Ga", "N", "Ga", "N", "N", "N", "Ga", "N", "N", "Ga", "Ga", "Ga", "N", "Ga", "Ni", "Ni", "Ta", "Ta", "Ta", "Ni", "Ni", "Ni", "Ni", "Ni", "Ni", "Ni", "Ni", "Ni", "Ta", "Ta", "Ta", "Ni", "Ni", "Ni", "Ni", "Ni", "Ni", "Ni", "Ni", "Ni", "Ta", "Ta", "Ta", "Ni", "Ni", "Ni", "Ni", "Ni", "Ni", "Ni", "Ni", "Ni", "Ta", "Ta", "Ta", "Ni", "Ni", "Ni", "Ni", "Ni", "Ni"], "cartesian_positions_angstrom": [[-1.925, 7.995, -15.284], [-6.713, 3.348, -15.267], [-3.567, 1.507, -15.201], [-5.419, 5.483, -14.803], [-2.362, 3.692, -14.767], [-7.096, -0.95, -14.668], [-5.847, 1.229, -14.275], [-9.039, 3.072, -14.187], [-2.615, -0.633, -14.188], [-7.806, 5.104, -13.819], [-1.507, 1.446, -13.75], [-4.631, 3.319, -13.752], [-4.895, -1.048, -13.449], [-8.286, 0.869, -13.415], [-3.313, 5.539, -12.972], [-2.026, 7.754, -12.735], [-7.008, 2.892, -12.629], [-3.868, 1.068, -12.508], [-5.836, 5.038, -12.413], [-2.553, 3.146, -12.32], [-6.361, 0.265, -12.206], [-3.168, 5.545, -10.876], [-1.649, 8.239, -10.784], [-7.85, 2.8, -10.75], [-3.231, 0.109, -10.75], [-4.744, 2.634, -10.718], [-1.634, 2.812, -10.641], [-6.319, 5.52, -10.631], [-6.405, -0.048, -10.449], [-1.553, 4.676, -10.152], [-8.054, -0.938, -10.107], [-4.7, 4.533, -10.128], [-7.941, 4.65, -10.084], [-3.285, 7.333, -10.086], [-4.753, -0.948, -10.055], [-6.314, 1.818, -9.926], [-3.154, 1.888, -9.877], [-1.58, 4.632, -8.16], [-3.211, 7.36, -8.146], [-7.981, 4.616, -8.135], [-7.997, -0.937, -8.124], [-4.754, 4.577, -8.143], [-4.76, -0.924, -8.092], [-6.378, 1.851, -8.02], [-3.179, 1.841, -7.989], [-6.356, 5.51, -7.492], [-6.384, -0.03, -7.471], [-3.18, 5.516, -7.484], [-0.015, -0.001, -7.479], [-1.567, 2.797, -7.452], [-7.986, 2.785, -7.455], [-3.188, -0.016, -7.421], [-4.782, 2.776, -7.407], [-6.378, -0.009, -5.515], [-7.975, 2.768, -5.51], [-3.182, -0.005, -5.488], [-4.782, 2.766, -5.478], [-6.374, 5.516, -5.531], [-0.004, -0.003, -5.526], [-1.586, 2.775, -5.506], [-3.187, 5.522, -5.53], [-7.97, -0.922, -4.869], [-1.594, 4.61, -4.864], [-4.784, -0.928, -4.87], [-6.382, 1.835, -4.869], [-7.969, 4.607, -4.872], [-3.182, 7.358, -4.864], [-3.18, 1.844, -4.864], [-4.782, 4.61, -4.864], [-7.971, -0.92, -2.917], [-1.594, 4.602, -2.917], [-4.783, -0.92, -2.917], [-6.377, 1.841, -2.917], [-7.971, 4.602, -2.917], [-3.188, 7.363, -2.917], [-3.188, 1.841, -2.917], [-4.783, 4.602, -2.917], [-6.377, 0.0, -2.277], [-7.971, 2.761, -2.277], [-3.188, 0.0, -2.277], [-4.783, 2.761, -2.277], [-6.377, 5.522, -2.277], [0.0, 0.0, -2.277], [-1.594, 2.761, -2.277], [-3.188, 5.522, -2.277], [-6.377, 0.0, -0.32], [-7.971, 2.761, -0.32], [-3.188, 0.0, -0.32], [-4.783, 2.761, -0.32], [-6.377, 5.522, -0.32], [0.0, 0.0, -0.32], [-1.594, 2.761, -0.32], [-3.188, 5.522, -0.32], [-7.971, -0.92, 0.32], [-1.594, 4.602, 0.32], [-4.783, -0.92, 0.32], [-6.377, 1.841, 0.32], [-7.971, 4.602, 0.32], [-3.188, 7.363, 0.32], [-3.188, 1.841, 0.32], [-4.783, 4.602, 0.32], [-7.971, -0.92, 2.277], [-1.594, 4.602, 2.277], [-4.783, -0.92, 2.277], [-6.377, 1.841, 2.277], [-7.971, 4.602, 2.277], [-3.188, 7.363, 2.277], [-3.188, 1.841, 2.277], [-4.783, 4.602, 2.277], [-6.377, 0.0, 2.917], [-7.971, 2.761, 2.917], [-3.188, 0.0, 2.917], [-4.783, 2.761, 2.917], [-6.377, 5.522, 2.917], [0.0, 0.0, 2.917], [-1.594, 2.761, 2.917], [-3.188, 5.522, 2.917], [-6.387, 0.006, 4.892], [-7.989, 2.766, 4.914], [-3.189, -0.06, 4.834], [-4.8, 2.784, 4.872], [-6.375, 5.519, 4.886], [0.016, 0.021, 4.927], [-1.616, 2.759, 4.893], [-3.169, 5.514, 4.897], [-7.992, -0.875, 5.523], [-1.602, 4.582, 5.561], [-4.802, -0.932, 5.492], [-6.384, 1.846, 5.492], [-7.942, 4.609, 5.518], [-3.174, 7.349, 5.466], [-3.214, 1.798, 5.54], [-4.773, 4.632, 5.504], [-9.532, 5.582, 7.874], [-4.667, 2.768, 7.797], [-7.959, -0.843, 7.559], [-1.578, 4.636, 7.548], [-4.72, -0.861, 7.471], [-3.179, 0.312, 7.625], [-4.726, 4.652, 7.519], [-3.187, 7.448, 7.511], [-7.923, 2.82, 8.108], [-6.327, 1.87, 7.488], [-7.897, 4.691, 7.545], [-1.492, 2.866, 8.38], [-3.224, 1.922, 8.689], [-6.286, 0.028, 8.185], [-3.153, 5.604, 8.228], [-6.266, 5.639, 8.251], [-7.861, 2.86, 10.02], [-7.618, 4.582, 10.867], [-6.388, 1.846, 10.724], [-1.382, 2.883, 10.344], [-3.161, 2.039, 10.564], [-3.084, 5.663, 10.18], [-6.226, 0.036, 10.128], [-6.205, 5.723, 10.214], [-1.371, 4.712, 10.977], [-4.803, 2.932, 11.136], [-9.397, 5.578, 11.033], [-4.627, 4.945, 11.158], [-7.804, -0.721, 11.203], [-3.115, 7.344, 11.203], [-3.109, 0.232, 11.353], [-4.877, -0.848, 11.328], [-6.994, 0.87, 12.83], [-2.392, 5.616, 12.822], [-5.608, 3.093, 13.065], [-9.01, 5.091, 13.081], [-2.75, 1.033, 13.216], [-1.418, 3.364, 13.525], [-6.085, -1.171, 13.549], [-4.573, 5.249, 13.644], [-8.106, 2.81, 13.878], [-3.276, 7.405, 14.192], [-4.938, 0.989, 14.238], [-6.892, 4.887, 14.557], [-0.526, 1.266, 14.575], [-3.653, 3.041, 14.602], [-5.653, 7.032, 15.057], [-7.307, 0.635, 15.205], [-2.409, 5.161, 15.186], [-6.039, 2.768, 15.632], [-9.17, 4.572, 15.642], [-2.819, 0.872, 15.718], [-4.767, 4.886, 16.105], [-6.374, -1.554, 16.082], [-1.598, 3.008, 16.16], [-5.148, 0.554, 16.676], [-8.322, 2.424, 16.693], [-3.544, 6.99, 16.681], [-0.69, 0.841, 17.163], [-3.928, 2.713, 17.145], [-7.082, 4.58, 17.14], [-7.457, 0.244, 17.689], [-2.664, 4.845, 17.71], [-5.844, 6.703, 17.628], [-6.221, 2.395, 18.173], [-1.427, 6.979, 18.182], [-3.018, 0.55, 18.21], [-6.579, -1.928, 18.705], [-1.797, 2.681, 18.683], [-4.97, 4.532, 18.654], [-3.75, 6.678, 19.223], [-5.339, 0.214, 19.176], [-8.515, 2.06, 19.22], [-0.912, 0.532, 19.713], [-4.105, 2.356, 19.663], [-7.279, 4.214, 19.683], [-7.662, -0.11, 20.185], [-2.842, 4.521, 20.294], [-6.062, 6.33, 20.154]]}, "structure_relaxed_in_r2scan": {"lattice_angstrom": [[-1.594, 8.284, 0.0], [-7.971, -2.761, 0.0], [0.243, -1.509, 35.831]], "species": ["Ni", "Ni", "Ni", "Ta", "Ta", "Ta", "Ni", "Ni", "Ni", "Ni", "Ni", "Ni", "Ni", "Ni", "Ni", "Ta", "Ta", "Ta", "Ni", "Ni", "Ni", "N", "N", "N", "N", "N", "N", "N", "N", "Ga", "Ga", "Ga", "Ga", "Ga", "Ga", "Ga", "Ga", "N", "N", "N", "N", "N", "N", "N", "N", "Ga", "Ga", "Ga", "Ga", "Ga", "Ga", "Ga", "Ga", "N", "N", "N", "N", "N", "N", "N", "N", "Ga", "Ga", "Ga", "Ga", "Ga", "Ga", "Ga", "Ga", "N", "N", "N", "N", "N", "N", "N", "N", "Ga", "Ga", "Ga", "Ga", "Ga", "Ga", "Ga", "Ga", "N", "N", "N", "N", "N", "N", "N", "N", "Ga", "Ga", "Ga", "Ga", "Ga", "Ga", "Ga", "Ga", "N", "N", "N", "N", "N", "N", "N", "N", "Ga", "Ga", "Ga", "Ga", "Ga", "Ga", "Ga", "Ga", "N", "N", "N", "N", "N", "N", "N", "N", "Ga", "Ga", "Ga", "Ga", "Ga", "Ga", "Ga", "Ga", "Ga", "Ga", "N", "N", "N", "Ga", "N", "N", "Ga", "N", "N", "Ga", "N", "Ga", "Ga", "Ga", "N", "Ga", "Ga", "N", "Ga", "N", "N", "N", "Ga", "N", "N", "Ga", "Ga", "Ga", "N", "Ga", "Ni", "Ni", "Ta", "Ta", "Ta", "Ni", "Ni", "Ni", "Ni", "Ni", "Ni", "Ni", "Ni", "Ni", "Ta", "Ta", "Ta", "Ni", "Ni", "Ni", "Ni", "Ni", "Ni", "Ni", "Ni", "Ni", "Ta", "Ta", "Ta", "Ni", "Ni", "Ni", "Ni", "Ni", "Ni", "Ni", "Ni", "Ni", "Ta", "Ta", "Ta", "Ni", "Ni", "Ni", "Ni", "Ni", "Ni"], "cartesian_positions_angstrom": [[-1.941, 7.997, -15.287], [-6.727, 3.345, -15.283], [-3.579, 1.498, -15.232], [-5.414, 5.457, -14.787], [-2.392, 3.687, -14.759], [-7.115, -0.937, -14.688], [-5.854, 1.242, -14.294], [-9.041, 3.082, -14.206], [-2.619, -0.629, -14.176], [-7.826, 5.116, -13.805], [-1.501, 1.445, -13.747], [-4.637, 3.306, -13.721], [-4.92, -1.076, -13.452], [-8.319, 0.869, -13.412], [-3.328, 5.506, -12.949], [-2.027, 7.735, -12.763], [-7.058, 2.89, -12.643], [-3.861, 0.982, -12.543], [-5.878, 5.037, -12.393], [-2.569, 3.096, -12.285], [-6.364, 0.282, -12.228], [-3.181, 5.526, -10.841], [-1.664, 8.226, -10.796], [-7.865, 2.791, -10.75], [-3.245, 0.098, -10.741], [-4.743, 2.662, -10.663], [-1.626, 2.809, -10.636], [-6.323, 5.511, -10.598], [-6.403, -0.051, -10.456], [-1.559, 4.67, -10.143], [-8.045, -0.951, -10.115], [-4.713, 4.534, -10.102], [-7.957, 4.646, -10.095], [-3.295, 7.324, -10.101], [-4.765, -0.953, -10.044], [-6.32, 1.815, -9.951], [-3.16, 1.878, -9.897], [-1.583, 4.627, -8.143], [-3.213, 7.356, -8.143], [-7.988, 4.611, -8.126], [-7.997, -0.941, -8.119], [-4.759, 4.58, -8.111], [-4.765, -0.925, -8.073], [-6.382, 1.847, -8.025], [-3.179, 1.835, -7.991], [-6.365, 5.508, -7.492], [-6.389, -0.028, -7.478], [-3.182, 5.516, -7.482], [-0.02, -0.006, -7.483], [-1.572, 2.788, -7.46], [-7.984, 2.78, -7.46], [-3.188, -0.018, -7.426], [-4.784, 2.768, -7.419], [-6.38, -0.009, -5.511], [-7.976, 2.766, -5.504], [-3.184, -0.007, -5.483], [-4.783, 2.762, -5.477], [-6.377, 5.514, -5.522], [-0.006, -0.005, -5.519], [-1.587, 2.772, -5.503], [-3.187, 5.523, -5.519], [-7.972, -0.924, -4.876], [-1.595, 4.608, -4.87], [-4.787, -0.929, -4.877], [-6.383, 1.834, -4.876], [-7.972, 4.605, -4.877], [-3.184, 7.357, -4.868], [-3.181, 1.842, -4.872], [-4.783, 4.606, -4.872], [-7.971, -0.92, -2.917], [-1.594, 4.602, -2.917], [-4.783, -0.92, -2.917], [-6.377, 1.841, -2.917], [-7.971, 4.602, -2.917], [-3.188, 7.363, -2.917], [-3.188, 1.841, -2.917], [-4.783, 4.602, -2.917], [-6.377, 0.0, -2.277], [-7.971, 2.761, -2.277], [-3.188, 0.0, -2.277], [-4.783, 2.761, -2.277], [-6.377, 5.522, -2.277], [0.0, 0.0, -2.277], [-1.594, 2.761, -2.277], [-3.188, 5.522, -2.277], [-6.377, 0.0, -0.32], [-7.971, 2.761, -0.32], [-3.188, 0.0, -0.32], [-4.783, 2.761, -0.32], [-6.377, 5.522, -0.32], [0.0, 0.0, -0.32], [-1.594, 2.761, -0.32], [-3.188, 5.522, -0.32], [-7.971, -0.92, 0.32], [-1.594, 4.602, 0.32], [-4.783, -0.92, 0.32], [-6.377, 1.841, 0.32], [-7.971, 4.602, 0.32], [-3.188, 7.363, 0.32], [-3.188, 1.841, 0.32], [-4.783, 4.602, 0.32], [-7.971, -0.92, 2.277], [-1.594, 4.602, 2.277], [-4.783, -0.92, 2.277], [-6.377, 1.841, 2.277], [-7.971, 4.602, 2.277], [-3.188, 7.363, 2.277], [-3.188, 1.841, 2.277], [-4.783, 4.602, 2.277], [-6.377, 0.0, 2.917], [-7.971, 2.761, 2.917], [-3.188, 0.0, 2.917], [-4.783, 2.761, 2.917], [-6.377, 5.522, 2.917], [0.0, 0.0, 2.917], [-1.594, 2.761, 2.917], [-3.188, 5.522, 2.917], [-6.35, 0.04, 4.872], [-7.941, 2.809, 4.88], [-3.159, 0.041, 4.897], [-4.755, 2.814, 4.876], [-6.348, 5.563, 4.874], [0.026, 0.038, 4.876], [-1.564, 2.804, 4.876], [-3.17, 5.564, 4.874], [-7.938, -0.881, 5.514], [-1.571, 4.655, 5.503], [-4.768, -0.888, 5.496], [-6.341, 1.885, 5.513], [-7.938, 4.66, 5.528], [-3.142, 7.395, 5.507], [-3.162, 1.906, 5.489], [-4.758, 4.655, 5.538], [-9.506, 5.617, 8.169], [-4.732, 2.867, 8.145], [-7.906, -0.849, 7.459], [-1.562, 4.693, 7.443], [-4.732, -0.846, 7.475], [-3.141, 0.083, 7.86], [-4.737, 4.696, 7.494], [-3.131, 7.433, 7.51], [-7.918, 2.858, 8.04], [-6.303, 1.918, 7.458], [-7.913, 4.722, 7.479], [-1.51, 2.857, 8.08], [-3.135, 1.93, 7.481], [-6.323, 0.082, 8.129], [-3.139, 5.582, 8.182], [-6.312, 5.62, 8.205], [-7.857, 2.898, 9.929], [-7.832, 4.683, 10.79], [-6.306, 1.961, 10.644], [-1.464, 2.898, 9.987], [-3.045, 2.287, 10.866], [-3.127, 5.617, 10.135], [-6.281, 0.091, 10.055], [-6.284, 5.705, 10.142], [-1.338, 4.704, 10.736], [-4.678, 2.928, 10.09], [-9.538, 5.648, 10.12], [-4.75, 4.765, 10.967], [-7.917, -0.81, 10.82], [-3.03, 7.384, 10.921], [-3.131, 0.182, 10.99], [-4.932, -0.863, 11.141], [-7.007, 0.627, 12.548], [-2.563, 5.41, 12.53], [-5.902, 2.927, 13.164], [-9.059, 4.692, 13.132], [-2.85, 0.674, 12.948], [-1.597, 3.041, 13.19], [-6.182, -1.458, 13.365], [-4.742, 5.031, 13.434], [-8.315, 2.438, 13.729], [-3.427, 7.113, 14.041], [-5.024, 0.71, 13.994], [-7.041, 4.628, 14.506], [-0.674, 1.002, 14.366], [-3.75, 2.742, 14.398], [-5.777, 6.79, 14.937], [-7.393, 0.343, 14.926], [-2.574, 4.909, 14.952], [-6.151, 2.473, 15.524], [-9.32, 4.32, 15.549], [-2.932, 0.64, 15.52], [-4.88, 4.633, 15.944], [-6.5, -1.792, 15.944], [-1.687, 2.798, 15.941], [-5.258, 0.325, 16.491], [-8.434, 2.177, 16.487], [-3.657, 6.757, 16.524], [-0.814, 0.649, 16.995], [-3.995, 2.489, 16.979], [-7.188, 4.343, 17.05], [-7.547, 0.044, 17.49], [-2.754, 4.639, 17.515], [-5.951, 6.483, 17.486], [-6.297, 2.189, 18.034], [-1.531, 6.783, 18.042], [-3.11, 0.34, 18.041], [-6.68, -2.12, 18.545], [-1.883, 2.491, 18.511], [-5.044, 4.325, 18.5], [-3.839, 6.48, 19.062], [-5.428, 0.015, 19.017], [-8.595, 1.871, 19.035], [-1.001, 0.355, 19.548], [-4.172, 2.165, 19.512], [-7.355, 4.028, 19.547], [-7.746, -0.277, 20.032], [-2.904, 4.348, 20.138], [-6.135, 6.152, 20.024]]}}], "notes_on_the_results": {"notes": ["the search could add or remove atoms at the chemical potentials given, as if from a reservoir, and the interface energy includes what that gained; had the two crystals been their only source, with pure elements left over, the same cells would give 2.57 J/m², or less if those elements reacted in turn"]}, "run_times": ["structure search with the learned potential PET-MAD, 3 runs (212 to 232 atoms): 724 to 1,077 s each on 16 vCPUs (AMD EPYC, Intel Xeon).", "r²SCAN relaxation in our DFT code, 2 runs (212 to 222 atoms): 414 to 751 s each on 16 vCPUs (AMD EPYC, Intel Xeon).", "r²SCAN single point in our DFT code (222 atoms): 1,717 s on 16 vCPUs (Intel Xeon).", "r²SCAN single point in our DFT code (212 atoms): 194 s on 60 vCPUs (AMD EPYC)."]}